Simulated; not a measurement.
{"formula": "BaSc2O4", "space_group": "Cmcm", "property": "elastic stiffness", "method": {"name": "r²SCAN, from the stresses under strains of about 1% with the atoms relaxed, at 0 K", "program": "dft", "known_error": "In our tests of r²SCAN on semiconductors and insulators without moments, the bulk modulus was typically 6% from the measured one (167 crystals), and the shear modulus 4%, mostly too high (57)."}, "notes": ["The constants are the independent ones, in Voigt's notation, with x along a and y in the plane of a and b.", "The first three moduli are a polycrystal's, as Hill's means of Reuss's and Voigt's bounds, and they give the sound speeds and the Debye temperature. The hydrostatic bulk modulus is a single crystal's, in the limit of zero pressure. The minimum conductivity is Cahill's estimate of what vibrations alone would carry in the same solid fully disordered, at high temperature, and isn't the crystal's.", "An elastically stable crystal can still have unstable vibrations.", "The remaining notes are on the crystal's structure and ground state.", "The gap in r²SCAN is typically 20 to 30% too narrow, by our tests."], "caution": "The crystal's structure or ground state is in some doubt; see the notes after the results.", "structure": {"cell": {"a": 3.25, "b": 10.64, "c": 10.92}, "sites": [["Ba", "4c", 0, 0.1104, 0.25], ["Sc", "8f", 0, 0.3629, 0.0691], ["O", "4a", 0, 0, 0], ["O", "4c", 0, 0.419, 0.25], ["O", "8f", 0, 0.2593, 0.5976]], "relaxed_in": "r²SCAN", "starting_structure": "a calculated one from the Alexandria database"}, "values": {"bulk_modulus_GPa": 144, "shear_modulus_GPa": 72.8, "young_modulus_GPa": 187, "poisson_ratio": 0.28, "elastically_stable": true, "elastic_constants_GPa": {"C11": 284, "C12": 68.8, "C13": 73.0, "C22": 227, "C23": 126, "C33": 254, "C44": 92.8, "C55": 66.8, "C66": 53.0}, "density_g_per_cm3": 5.12, "hydrostatic_bulk_modulus_GPa": 144, "bulk_modulus_bounds_GPa": [144, 144], "shear_modulus_bounds_GPa": [70.0, 75.7], "universal_anisotropy_index": 0.41, "bulk_over_shear_modulus": 1.98, "young_moduli_along_x_y_z_GPa": [257, 160, 179], "linear_compressibilities_along_x_y_z_per_TPa": [2.39, 2.59, 1.97], "longitudinal_sound_speed_km_per_s": 6.86, "transverse_sound_speed_km_per_s": 3.77, "mean_sound_speed_km_per_s": 4.2, "debye_temperature_K": 526, "minimum_lattice_thermal_conductivity_W_per_m_K": 1.4}, "ground_state": {"method": "r²SCAN", "program": "dft", "energy_above_hull_meV_per_atom": 88, "magnetic_order": "none"}, "notes_on_the_results": {"notes": ["The remaining notes are on the crystal's structure and ground state.", "The crystal lies 88 meV per atom above another structure of this formula, a measured one (COD 1001251) in space group C2/c."]}, "run_times": {"this_property": ["r²SCAN relaxation in a fixed cell for the elastic constants, 7 runs (14 atoms, 96 k-points): from 6 s (1 step) to 14 s (5 steps) on 16 vCPUs (AMD EPYC), summing to 83 s."]}}